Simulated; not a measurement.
{"formula": "RbGeH2", "space_group": "C2", "property": "Bader charges", "method": {"name": "r²SCAN+rVV10, with Bader's analysis of the density", "program": "our DFT code", "known_error": "In our tests on over 100 crystals, our DFT code's and VASP's mean charges of an element differed by 0.01 e in the median, and by about 0.3 e at most, in perchlorates, where our DFT code's match a calculation with all the electrons."}, "notes": ["A Bader charge is not an oxidation state: in a salt it's usually smaller, and in an alloy it also counts how the atoms share the space.", "Our own script averages the atoms' charges, and gives any maximum of the density on a bond between two like atoms of a non-metal or metalloid to those atoms.", "The remaining notes are on the crystal's structure and ground state.", "The gap in r²SCAN+rVV10 is typically 20 to 30% too narrow, by our tests."], "values": {"mean_charges_e": {"Rb": 0.81, "Ge": 0.1, "H": -0.45}, "mean_basin_volumes_Å3": {"Rb": 30.2, "Ge": 32.6, "H": 12.7}}, "structure": {"cell": {"a": 11.69, "b": 5.355, "c": 8.055, "beta": 131.05}, "sites": [["Rb", "4c", 0.2415, 0, 0.2436], ["Ge", "4c", -0.005, 0.4795, 0.8376], ["H", "4c", 0.013, 0.7692, 0.8089], ["H", "4c", 0.186, 0.4973, 0.3409]], "relaxed_in": "r²SCAN+rVV10", "starting_structure": "a calculated one from the Alexandria database"}, "ground_state": {"method": "r²SCAN+rVV10", "program": "our DFT code", "energy_above_hull_meV_per_atom": 23, "magnetic_order": "none"}, "notes_on_the_results": {"notes": ["The basins leave out 7% of the cell, where the density is under 0.001 electrons per bohr³."]}, "run_times": {"this_property": ["Our DFT code, r²SCAN+rVV10 single point with Bader charges (8 atoms, 240 k-points): 43 s on 4 vCPUs (Intel Xeon)."]}}